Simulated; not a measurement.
{"formula": "AgBiW2O8", "space_group": "I-4", "property": "large polarons", "method": {"name": "r²SCAN, by Fröhlich's model and Feynman's solution of it, from the band masses, the Born charges and the vibrations at Γ", "program": "dft", "known_error": "In our tests on six simple semiconductors and halides, the electrons' coupling lay within 20% of the value that follows from measurements in five (listed by Devreese, arXiv:cond-mat/0004497) and was half of it in CuCl (whose measured phonon we took from memory), and holes, edges of d or f bands and compounds of Pb, Bi or Po weren't tested."}, "notes": ["Spin–orbit coupling is left out. Where an edge is made of the levels of Bi or W, other than s levels, it can change that carrier's mass severalfold, and the other values change with the mass.", "Masses are in electron masses, at the polar phonons' energy from each band edge, and α is the Fröhlich coupling. The model leaves out short-range forces, which can trap a carrier whatever its α.", "Here k is in the reciprocal vectors of the cell that is given.", "The remaining notes are on the crystal's structure and ground state.", "r²SCAN puts Cu's and Ag's filled d levels too high, so such a compound's gap is typically 0.8 to 1.5 eV too narrow, and can close.", "With spin–orbit coupling a gap in r²SCAN is usually too narrow, so it needn't be nearer the real one than the gap without."], "caution": "Some of these results are doubtful; see the notes after them.", "structure": {"cell": {"a": 5.311, "c": 11.467}, "sites": [["Ag", "2a", 0, 0, 0], ["Bi", "2c", 0, 0.5, 0.25], ["W", "2b", 0, 0, 0.5], ["W", "2d", 0, 0.5, 0.75], ["O", "8g", 0.1457, 0.237, 0.4116], ["O", "8g", 0.1592, 0.7371, 0.8331]], "relaxed_in": "r²SCAN", "starting_structure": "a calculated one from the Open Quantum Materials Database"}, "values": {"electron_frohlich_coupling": 4.62, "electron_polaron_binding_meV": 187, "electron_polaron_mass_m_e": null, "hole_frohlich_coupling": null, "hole_polaron_binding_meV": null, "hole_polaron_mass_m_e": null, "mean_longitudinal_polar_phonon_meV": 38}, "ground_state": {"method": "r²SCAN", "program": "dft", "energy_above_hull_meV_per_atom": 11, "magnetic_order": "none"}, "notes_on_the_results": {"notes": ["ε∞ is 5.01 and ε₀ is 39.2, and 1/ε∞ − 1/ε₀, as a mean over directions, is 0.174. The longitudinal polar modes that screen most lie between 13 and 108 meV. One mean stands for them only roughly.", "Electrons, at a point near k = (0.49, 0.03, 0): the conductivity mass is 1.2, and α uses ⟨√m⟩² = 1.6. Summed over the polar modes, α is 4.62, and with a mean phonon of 38 meV the length √(ħ/2mω) is 7.9 Å. The polaron is bound by 187 meV, and its mass is 8.1. With the band's anisotropy, the coupling is taken to add to the polaron's mass as α = 5.94 would in a round band. By direction and band, the masses run from about 0.66 to 12 or more, so one mass stands for them only roughly. The polaron's mass counts as no value, since at so strong a coupling it rises steeply with any error in α, and the carrier may trap itself.", "Holes, at the zone-boundary point k = (0, 0, 1): the conductivity mass is 11, and α uses ⟨√m⟩² = 16. Summed over the polar modes, α is 14.37, and with a mean phonon of 38 meV the length √(ħ/2mω) is 2.5 Å. The polaron is bound by 946 meV, and its mass is 16000. With the band's anisotropy, the coupling is taken to add to the polaron's mass as α = 16.98 would in a round band. By direction and band, the masses run from about 6.4 to 37 or more, so one mass stands for them only roughly. The polaron's binding and mass are unsure, since so strongly coupled a carrier may well trap itself and hop, which a large polaron's model doesn't describe. None of these numbers for the holes counts as a value, since in r²SCAN another valley at a point near k = (0.22, 0.24, 0.02), or a flat stretch of the band, lies within 0.05 eV of their edge, and the model leaves that out.", "The remaining notes are on the crystal's structure and ground state.", "The crystal lies 11 meV per atom above another structure of this formula, one from the Materials Project in space group C2/m."]}, "run_times": {"this_property": ["r²SCAN DFPT Γ-point phonons, permittivity and Born charges with their ground state (12 atoms, 5×5×5 k-mesh, further k-points of its own for the field's response): 84 s on 16 vCPUs (Intel Xeon).", "r²SCAN single point with band energies (12 atoms, 75 k-points, bands at 197 k-points): 21 s on 16 vCPUs (Intel Xeon).", "r²SCAN single point with band energies, 4 runs (12 atoms, 75 k-points): from 11 s (bands at 15 k-points) to 22 s (bands at 49 k-points) on 4 vCPUs (Intel Xeon), summing to 57 s.", "Together these used 32 vCPU-minutes."]}}